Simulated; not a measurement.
{"formula": "Li6ZnO4", "space_group": "P4_2/nmc", "property": "refractive index and optical absorption", "method": {"name": "r²SCAN by independent particles, moved to HSE06's gap, without excitons, local fields, phonons or spin–orbit coupling", "program": "dft", "known_error": "In our tests on 54 crystals with direct gaps over 1.2 eV, it missed the refractive index measured below the gap by 3% on average, while Abbe numbers were about a quarter too high, and absorption near the edge was often only half the measured."}, "notes": ["The remaining notes are on the crystal's structure and ground state.", "The gap in r²SCAN is typically 20 to 30% too narrow, by our tests."], "values": {"refractive_index_at_long_wavelengths": 1.68, "electronic_permittivity": 2.81, "refractive_index_at_589_nm": 1.7, "refractive_index_at_589_nm_by_polarisation": {"across c": 1.71, "along c": 1.68}, "birefringence_at_long_wavelengths": 0.027, "birefringence_at_589_nm": 0.029, "abbe_number": 45, "onset_of_direct_absorption_at_1_per_μm_eV": 5.54, "onset_above_band_gap_eV": 0.04, "onset_of_direct_absorption_at_10_per_μm_eV": 5.91, "direct_absorption_at_589_nm_per_μm": 0, "efficiency_of_an_ideal_solar_cell_0.5_μm_thick_by_direct_absorption_percent": 0.0}, "structure": {"origin_choice": 2, "cell": {"a": 6.486, "c": 4.621}, "sites": [["Li", "4d", 0.25, 0.25, 0.2063], ["Li", "8f", 0.532, 0.468, 0.25], ["Zn", "2a", 0.75, 0.25, 0.75], ["O", "8g", 0.25, 0.0134, 0.4669]], "relaxed_in": "r²SCAN", "starting_structure": "a calculated one from the Materials Project"}, "ground_state": {"method": "r²SCAN", "program": "dft", "energy_above_hull_meV_per_atom": 0, "magnetic_order": "none"}, "notes_on_the_results": {"notes": ["Every transition is moved up by 1.15 eV, which makes the least direct gap 5.50 eV, as in HSE06. That is also its band gap.", "The transition across r²SCAN's least direct gap, at Γ, is allowed: its Kane energy 2|p|²/m is 1.46 eV, as a mean over polarisations (0.00 across c and 4.4 along c). Another strong transition lies only 0.10 eV higher, and isn't counted.", "Some polarisation reaches 1 per μm at 5.50 eV, and at 5.59 eV all of them do, a spread of 0.09 eV. By axis, it is first reached at 5.59 eV across c and 5.50 eV along c.", "Up to 12 eV, the mean ε₂, smoothed, has a peak of 3.4 at 9.6 eV.", "The onsets share the error of HSE06's gap. In our tests on crystals other than halides to which it gave 4 to 6 eV, HSE06 missed 14 measured band gaps by 0.4 eV on average, nearly always too narrow, and 28 edges of absorption by as much, either way."]}, "run_times": {"this_property": ["HSE06 single point with band energies (22 atoms, 36 k-points, bands at 3 k-points): 15 s on 16 vCPUs (AMD EPYC).", "r²SCAN single point with independent-particle optics, 2 runs (22 atoms, 90 k-points): 10 s (1 k-point for the optics, 33 empty bands) and 2.0 min (51 empty bands) on 4 vCPUs.", "Together these used 13 vCPU-minutes."]}}